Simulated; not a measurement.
{"formula": "AgGeTeS", "space_group": "Cm", "property": "orbital make-up of the electronic states", "method": {"name": "r²SCAN+rVV10, with Löwdin's projections of the states", "program": "our DFT code", "known_error": "In our tests on 61 crystals, our DFT code and VASP agreed within 0.05 eV on a centre and 1 point on a share nine times in ten, but another choice of orbitals often changes a share by 10 to 60% of itself, and typically moves a centre by 0.1 eV, or by 0.3 for an early metal's d and 0.7 for a metal's p."}, "notes": ["Our DFT code projects the states on free atoms' orbitals, made orthogonal by Löwdin's method, and our own script averages over energy, so counts and shares are approximate.", "A shell's centre is the mean energy of the middle 80% of its filled states, over all its element's atoms, and its marks are the means around their 10% and 90% points. Its count includes its share of the bonds, so a formally empty shell has one too.", "Energies are from the Fermi level, and states are counted down to −12 eV, or −17 for Ge 4s, Ge 4p, Te 5s, Te 5p and S 3p. A shell may have gaps between its marks, so its centre is a mean and needn't be a level. Weight in a distant band can pull a mark far out, and the centre too.", "Densities of states are of both spins, and are converged to about 5%, except beside narrow peaks and in dips. Those at the Fermi level are averaged over about 0.1 eV, so beside a steep edge they take in its tail.", "The rest of the states lies in shells that aren't named, such as most elements' outer s, or in no orbital, as between the atoms. Most metals' empty p shells aren't projected on, so their neighbours' counts and shares take in part of that weight.", "These states are calculated without spin–orbit coupling, which would split Te 5p."], "values": {"filled_shells": {"Ag 4d": {"electrons_per_atom": 9.8, "centre_eV": -3.55, "lower_mark_eV": -4.7, "upper_mark_eV": -1.9}, "Ge 4s": {"electrons_per_atom": 1.6, "centre_eV": -8.61, "lower_mark_eV": -13.8, "upper_mark_eV": -2.1}, "Ge 4p": {"electrons_per_atom": 2.3, "centre_eV": null, "lower_mark_eV": null, "upper_mark_eV": -1.4}, "Te 5s": {"electrons_per_atom": 1.8, "centre_eV": -11.59, "lower_mark_eV": -12.9, "upper_mark_eV": -5.9}, "Te 5p": {"electrons_per_atom": 4.1, "centre_eV": -3.23, "lower_mark_eV": -6.7, "upper_mark_eV": -0.8}, "S 3p": {"electrons_per_atom": 4.7, "centre_eV": -3.26, "lower_mark_eV": -5.8, "upper_mark_eV": -0.7}}, "states_at_the_fermi_level_per_eV_per_atom": 0.17, "mean_states_per_eV_per_atom_in_ranges_from_the_fermi_level": {"−1.5 to 0 eV": 0.55, "−0.3 to 0 eV": 0.26, "0 to 0.3 eV": 0.14, "0 to 1.5 eV": 0.14}, "shares_at_the_fermi_level_percent": {"Te 5p": 34, "Ge 4p": 19, "S 3p": 18, "Ge 4s": 15, "Ag 4d": 7, "Te 5s": 3, "the rest": 4}, "states_at_the_fermi_level_per_eV_per_atom_of_its_element": {"Ag 4d": 0.046, "Ge 4s": 0.1, "Ge 4p": 0.13, "Te 5s": 0.021, "Te 5p": 0.24, "S 3p": 0.12}}, "structure": {"cell": {"a": 6.27, "b": 5.051, "c": 6.339, "beta": 96.82}, "sites": [["Ag", "2a", 0, 0, 0], ["Ge", "2a", 0.4397, 0, 0.4123], ["Te", "2a", 0.8678, 0, 0.5536], ["S", "2a", 0.4164, 0, 0.0618]], "relaxed_in": "r²SCAN+rVV10", "starting_structure": "a calculated one from the Alexandria database"}, "ground_state": {"method": "r²SCAN+rVV10", "program": "our DFT code", "energy_above_hull_meV_per_atom": 106, "magnetic_order": "none"}, "notes_on_the_results": {"notes": ["Part of Ge 4p lies far down, among the s bands, which pull its lower mark down to −12.5 eV, and can pull its centre too, which comes out at −4.85 eV, so neither is given as a value.", "Within 1.5 eV of the Fermi level the density of states, per eV and atom and averaged over about 0.1 eV, is highest (0.73) at −1.40 eV. Within 1.5 eV of the Fermi level it is lowest (0.12) at the upper end of that range."]}, "run_times": {"this_property": ["Our DFT code, r²SCAN+rVV10 single point with density of states (4 atoms, 486 k-points, 3,179-point k-mesh for the density of states): 26 s on 16 vCPUs (Intel Xeon)."]}}